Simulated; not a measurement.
{"formula": "CsLi2ErI6", "space_group": "R-3", "property": "effective masses", "method": {"name": "r²SCAN+rVV10 without spin–orbit coupling or phonons, as the bare bands' conductivity masses, averaged over each edge's carriers at 300 K", "program": "Our DFT code and BoltzTraP2 26.3.1", "known_error": "We have no test with 4f electrons in the core, and in our tests against HSE06 with spin–orbit coupling, r²SCAN's mean masses were 8% off for the electrons of 12 semiconductors and 13% off for the holes of nine, which were mostly too light."}, "notes": ["A carrier's mass is the harmonic mean over directions.", "The distance to the next band is the least at one k-point, among the states within 0.1 eV of the edge.", "Spin–orbit coupling on its heavy atoms can change the masses markedly.", "Real 4f levels, which are left out, can lie within the gap, and then take the place of a band edge.", "Spin–orbit coupling splits a degenerate valence top, and can make the holes' density-of-states mass lighter.", "Values are capped at 50 mₑ. A heavier mass is only rough, and the interpolation's noise can make it far too light.", "Coordinates of k are in the reciprocal axes of the conventional cell.", "The remaining notes are on the crystal's structure and ground state.", "Er is calculated as trivalent, with its 4f electrons held in the core, so their moment and levels are left out. Its PAW file is pslibrary's, regenerated with an added f projector that was set by agreement with VASP.", "The gap in r²SCAN+rVV10 is usually too narrow, but the 4f levels that are left out, above all Pr's and Tb's, can really lie inside a wide gap, and make the real one narrower still.", "With spin–orbit coupling a gap in r²SCAN+rVV10 is usually too narrow, so it needn't be nearer the real one than the gap without.", "The ground state's values with spin–orbit coupling are our DFT code's without it, plus the changes that VASP finds in r²SCAN, since our DFT code can't add it with our PAW files that hold 4f electrons in the core."], "caution": "The crystal's structure or ground state is in some doubt; see the notes after the results.", "values": {"electron_mass_mₑ": 1.9, "electron_masses_by_direction_mₑ": {"in the ab plane": 1.4, "along c": 13}, "electron_density_of_states_mass_mₑ": 5.2, "effective_density_of_conduction_states_at_300_K_per_cm3": 3e+20, "conduction_bottom_at": "zone-boundary point k = (0, 0.5, 1)", "distance_to_the_next_conduction_band_eV": 0.01, "hole_mass_mₑ": 1.9, "hole_masses_by_direction_mₑ": {"in the ab plane": 1.2, "along c": "over 50"}, "hole_density_of_states_mass_mₑ": 4.5, "effective_density_of_valence_states_at_300_K_per_cm3": 2.4e+20, "valence_top_at": "Γ", "distance_to_the_next_valence_band_eV": 0.0}, "structure": {"cell": {"a": 7.426, "c": 27.333}, "sites": [["Cs", "3a", 0, 0, 0], ["Li", "6c", 0, 0, 0.1671], ["Er", "3b", 0, 0, 0.5], ["I", "18f", -0.0014, 0.3379, 0.1045]], "relaxed_in": "r²SCAN+rVV10", "starting_structure": "a calculated one from the Alexandria database"}, "ground_state": {"method": "r²SCAN+rVV10", "program": "our DFT code", "energy_above_hull_meV_per_atom": 30, "magnetic_order_without_4f_moments": "none"}, "notes_on_the_results": {"notes": ["Holes, whose edge lies at Γ: 1.25 mₑ in the ab plane and 240 along c, with a harmonic mean of 1.87. Their density-of-states mass, with all bands and valleys, is 4.54 mₑ. Two bands meet at the edge, to within 5 meV.", "The remaining notes are on the crystal's structure and ground state.", "The ground state's band edges weren't searched for again with spin–orbit coupling, so its gap with that may be too wide."]}, "run_times": {"this_property": ["Our DFT code, r²SCAN+rVV10 single point with band energies, 5 runs (10 atoms, 25 k-points): from 4 s (bands at 35 k-points) to 44 s (bands at 320 k-points) on 16 vCPUs, summing to 1.7 min.", "Our DFT code, r²SCAN+rVV10 single point with band energies (10 atoms, 25 k-points, bands at 1 k-point): 13 s on 4 vCPUs (Intel Xeon).", "BoltzTraP2, band interpolation and Boltzmann transport (10 atoms, 7 bands, 534 irreducible k-points): 5 s on 4 vCPUs (Intel Xeon).", "Together these used 29 vCPU-minutes."]}}